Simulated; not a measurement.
{"formula": "Ba5In4Te4S7", "space_group": "Imm2", "property": "relaxed structure and ground state", "method": {"name": "PBEsol", "program": "dft", "in_general": "The crystal is relaxed with density functional theory in a plane-wave PAW code, using PBEsol, a GGA functional, with spin. DFT starts from a learned potential's guess (PET-MAD or PET-OMat) where that lies near the starting structure, and from the starting structure too where the guess goes far. A few collinear magnetic orders are tried wherever a moment survives, and the relaxation keeps the starting symmetry unless such an order lowers it. All this is at 0 K, for perfectly ordered crystals, without zero-point energy, spin–orbit coupling, a Hubbard U or long-range dispersion forces.", "caveats": ["Spin–orbit coupling, which is left out, may narrow this gap. In our tests on 257 tellurides, pooled over methods from PBE and r²SCAN to hybrids and G₀W₀, it took 0.2 eV off the gap in the median, and up to 0.6."]}, "structure": {"cell": {"a": 4.356, "b": 38.696, "c": 7.3}, "sites": [["Ba", "2a", 0, 0, 0], ["Ba", "4d", 0, 0.1136, 0.1491], ["Ba", "4d", 0, 0.1843, 0.6478], ["In", "4d", 0, 0.3017, 0.624], ["In", "4d", 0, 0.4455, 0.0071], ["Te", "4d", 0, 0.0905, 0.6506], ["Te", "4d", 0, 0.2415, 0.0472], ["S", "2b", 0, 0.5, 0.1844], ["S", "4d", 0, 0.3418, 0.8804], ["S", "4d", 0, 0.3484, 0.393], ["S", "4d", 0, 0.4475, 0.67]], "relaxed_in": "PBEsol", "starting_structure": "a measured one from the Crystallography Open Database", "before_relaxation": {"space_group": "Imm2", "cell": {"a": 4.376, "b": 39.11, "c": 7.345}, "sites": [["Ba", "2a", 0, 0, 0], ["Ba", "4d", 0, 0.1141, 0.1521], ["Ba", "4d", 0, 0.1851, 0.652], ["In", "4d", 0, 0.3017, 0.6329], ["In", "4d", 0, 0.4457, 0.0138], ["Te", "4d", 0, 0.0891, 0.6554], ["Te", "4d", 0, 0.2405, 0.0737], ["S", "2b", 0, 0.5, 0.1836], ["S", "4d", 0, 0.3414, 0.8857], ["S", "4d", 0, 0.3464, 0.3995], ["S", "4d", 0, 0.4477, 0.6741]]}}, "values": {"volume_Å3_per_atom": 30.76, "density_g_per_cm3": 5.08, "formation_energy_eV_per_atom": -1.324, "band_gap_eV": 1.23, "least_direct_gap_eV": 1.23, "magnetic_order": "none"}, "measured": ["Measured at an unlisted temperature: a = 4.376 Å, b = 39.110 Å and c = 7.345 Å (Tan et al., Dalton Transactions, 2015; COD 7034476). The relaxed volume is 2.1% smaller. In the measured cell, the relaxed fractional coordinates put every atom within 0.15 Å of its measured place."], "notes_on_the_results": {"notes": ["Relaxed Ba₅In₄Te₄S₇: space group Imm2, 20 atoms in the primitive cell, 30.76 Å³ per atom, 5.08 g/cm³", "Neighbours: Ba1 has 6 S (2 at 3.17 and 4 at 3.23 Å) [BaS₆ trigonal prism]. Ba2 has 6 S (2 at 3.22, 2 at 3.23 and 2 at 3.25 Å) and 2 Te at 3.75 and 3.77 Å. Ba3 has 4 S at 3.09 Å and 4 Te (1 at 3.63, 1 at 3.66 and 2 at 3.68 Å). In1 has 2 S at 2.43 and 2.47 Å (93° apart) and 2 Te at 2.80 Å [InS₂Te₂, with angles of 93, 102, 107 and 122°]. In2 has 2 S at 2.46 and 2.47 Å (120° apart) and 2 Te at 2.79 Å [InS₂Te₂ tetrahedron, angles 103 to 120°]. Te1 and Te2 have 2 In at 2.79 to 2.80 Å (102 to 103° apart) and 3 Ba at 3.63 to 3.77 Å. S1 has 2 In at 2.47 Å (117° apart) and 2 Ba at 3.17 Å. S2, S3 and S4 have 1 In at 2.43 to 2.47 Å and 4 Ba at 3.09 to 3.25 Å. The shortest Ba–In distance is 3.94 Å.", "Formation energy: −1.324 eV per atom, from bcc Ba (space group Im-3m), tetragonal In (space group I4/mmm), trigonal Te (space group P3_121) and orthorhombic S₈ (space group Fddd).", "Magnetism: no moments survive from a start with parallel spins.", "Band gap (PBEsol): 1.23 eV, direct, at Γ. The valence bands are as high at the zone-boundary point k = (0, 1, 0), to within 0.01 eV. Spin–orbit coupling, which is left out, may narrow this gap. In our tests on 257 tellurides, pooled over methods from PBE and r²SCAN to hybrids and G₀W₀, it took 0.2 eV off the gap in the median, and up to 0.6. Here k is in the reciprocal axes of the conventional cell."]}, "run_times": {"this_calculation": ["PBEsol single point, 2 runs (20 atoms): 36 s (15 k-points, spin-polarised) and 43 s (80 k-points) on 4 vCPUs (Intel Xeon).", "PBEsol relaxation (20 atoms, 15 k-points, 6 steps): 41 s on 4 vCPUs (Intel Xeon).", "PBEsol single point with band energies (20 atoms, 36 k-points, bands at 38 k-points): 32 s on 16 vCPUs (Intel Xeon).", "PBEsol single point with band energies (20 atoms, 36 k-points, bands at 8 k-points): 29 s on 4 vCPUs (Intel Xeon).", "Together these used 18 vCPU-minutes."]}}